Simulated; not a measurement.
{"formula": "Zr2NiRuBi2", "space_group": "I-42d", "property": "piezoelectric response", "method": {"name": "r²SCAN, from the Berry phases and stresses of strained cells, the Born charges and the vibrations at Γ, at 0 K", "program": "dft", "known_error": "In our tests of r²SCAN on three crystals like wurtzite, d₃₃ was 2 to 20% from the measured one, and a soft crystal's coefficients, or those whose electrons' and atoms' parts largely cancel, can be much further off."}, "notes": ["The coefficients are the independent ones of one domain, in Voigt's notation, with x along a and y in the plane of a and b. e is for a held strain, and d for a free crystal. Both change sign in the inverted crystal.", "The values leave out spin–orbit coupling.", "The remaining notes are on the crystal's structure and ground state.", "Without spin–orbit coupling, the gap in r²SCAN of a compound of Pb, Bi or Po can be far wider than the real one, as it is in PbTe and Bi₂Te₃."], "structure": {"cell": {"a": 6.333, "c": 12.638}, "sites": [["Zr", "8d", 0.2538, 0.25, 0.125], ["Ni", "4a", 0, 0, 0], ["Ru", "4b", 0, 0, 0.5], ["Bi", "8d", 0.7592, 0.25, 0.125]], "relaxed_in": "r²SCAN", "starting_structure": "a calculated one from the Open Quantum Materials Database"}, "values": {"largest_longitudinal_e_C_per_m2": 0.76, "largest_longitudinal_d_pC_per_N": 7.0, "largest_shear_d_pC_per_N": 13.0, "size_of_hydrostatic_d_pC_per_N": 0.0, "largest_longitudinal_g_mV_m_per_N": 27.4, "largest_thickness_coupling_k2_percent": 1.2, "largest_shear_thickness_coupling_k2_percent": 3.2, "largest_clamped_film_e31f_C_per_m2": 0.87, "largest_harvesting_figure_GPa": 3.0, "e_C_per_m2": {"e14": 0.64, "e36": 0.71}, "d_pC_per_N": {"d14": 11.6, "d36": 13.0}, "elastic_constants_GPa": {"C11": 222, "C12": 79.9, "C13": 80.0, "C33": 221, "C44": 54.9, "C66": 54.4}}, "ground_state": {"method": "r²SCAN", "program": "dft", "energy_above_hull_meV_per_atom": 0, "magnetic_order": "none"}, "notes_on_the_results": {"notes": ["The longitudinal e is largest in size along (x, y, z) = (0.58, 0.58, 0.58), at +0.76 C/m². Of that, +0.19 comes from the electrons with the atoms held, and +0.57 from the atoms' shifts.", "A plate's most nearly longitudinal thickness vibration has a coupling k² of up to 1.2%, with the plate's normal along (x, y, z) = (0.58, 0.58, 0.57). Along it, the static permittivity with the cell held is 27.8, and the stiffness against stretching is 200 GPa. A shear thickness vibration's k² is up to 3.2%, with the normal along (x, y, z) = (0.71, 0.00, 0.70). Its motion is along (x, y, z) = (0.00, 1.00, 0.00), with an e of 0.67 C/m² in size and a stiffness at zero field of 54.6 GPa. The static permittivity along that normal is 28.0.", "In a film that its substrate holds in the plane, the transverse coefficient e₃₁,f, which is the charge on its faces for a stretch in the plane, is up to 0.87 C/m² in size, with the film's normal along (x, y, z) = (0.42, 0.42, 0.81). With that normal, e₃₁,f is −0.87 C/m² for a stretch along (x, y, z) = (0.71, −0.71, 0.00), against −0.25 for one across that. Of the −0.87, −0.22 comes from the electrons with the atoms held, and −0.65 from the atoms' shifts. The harvesting figure e₃₁,f²/ε is up to 3.0 GPa, with the normal along (x, y, z) = (0.43, 0.43, 0.80), where the film's relative permittivity is 28.6.", "In size, the largest longitudinal d is 7.0 pC/N, along (x, y, z) = (0.58, 0.58, 0.58). The largest voltage coefficient g of a plate with electrodes on its faces, which is d over the free crystal's permittivity, both along its normal, is 27.4 mV m/N, along (x, y, z) = (0.58, 0.58, 0.57). The largest shear coefficient of any cut is 13.0 pC/N in size, with the field along c, and the shear in the plane normal to the field. The crystal isn't polar, so an equal pressure on all sides gives no polarisation."]}, "run_times": {"this_property": ["r²SCAN DFPT Γ-point phonons, permittivity and Born charges with their ground state (12 atoms, 5×5×5 k-mesh, further k-points of its own for the field's response): 1.7 min on 16 vCPUs (Intel Xeon).", "r²SCAN single point with Berry-phase polarisation, 2 runs (12 atoms, 7×7×7 k-mesh): 36 to 58 s each on 4 vCPUs (Intel Xeon).", "r²SCAN single point with Berry-phase polarisation, 3 runs (12 atoms, 7×7×7 k-mesh): 20 to 37 s each on 16 vCPUs (Intel Xeon), summing to 82 s.", "Together these used 55 vCPU-minutes."]}}